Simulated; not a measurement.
{"material": "amorphous Si₆₀H₂₃B₁₇ at 2.152 g/cm³", "family": "covalent amorphous films", "design": {"base": "Si", "second": "B", "second_percent": 17, "third": "H", "third_percent": 23, "fourth": null, "fourth_percent": 0, "packing": 97}, "nominal_atomic_percent": {"B": 17.0, "H": 23.0, "Si": 60.0}, "method": "One cell of this glass, which learned potentials quenched from the melt and DFT then relaxed. One cell's values scatter about the glass's. Springs hindered gas molecules from forming while it was hot, and where there is Si they also hinder any O from bonding to C or H. The density is an input. So fast a quench leaves far more dangling bonds than a real film has, and the composition may really crystallise or unmix. VASP then calculated the cells in r²SCAN+rVV10 at one k-point, without spin. A cell counts as relaxed if no force is over 0.15 eV/Å. A learned potential proposes how the ions follow a strain or a field, and directions in which it slides are pinned. That can leave one cell's modulus a fifth too high. The moduli are Voigt's averages, an upper bound. Neighbours are counted within 0.4 Å of the sum of their covalent radii but not across four-membered rings, and their means are over the atoms other than hydrogen. The mean bond length averages each kind of bond's median, and leaves out bonds to hydrogen. The formation energy is from the elements' crystals and molecules, whose runs had their own cutoff and k-meshes, with no correction. The electrons' responses are plain r²SCAN's. The spectrum is of independent electrons on a finer mesh, with the empty bands raised by HSE06's shift. The index is at 633 nm, from ε∞ in a finite field, with that spectrum's dispersion. A defect's absorption can pull a cell's index below √ε∞.", "check_against_measurements": {"summary": "Against measurements on deposited films, at their measured densities, this method's mean error, and its root-mean-square error in a change, were: Young's modulus 15% high and 31% (9 cases, and 4 with no value); index 31% high and 76% (10 cases, and 7 with no value); dielectric constant κ 4% low and 23% (13 cases, and 1 with no value). Over amorphous materials of all sorts, they were 1% high and 2% for 50 bond lengths, and 1% high and 13% for 53 coordination numbers. The index did no better than predicting no change. No formation energy or thermal conductivity was compared.", "properties": {"Young's modulus": {"bar": "missed, with an error in a change of 31%, against a bar of 22% and 143% for predicting no change", "least_change_taken_as_resolved": "37%"}, "dielectric constant κ": {"bar": "missed, with an error in a change of 23%, against a bar of 15% and 40% for predicting no change", "least_change_taken_as_resolved": "27%"}, "mean bond length": {"bar": "missed, with an error in a change of 2.7% among films, against a bar of 2% and 22% for predicting no change", "least_change_taken_as_resolved": "4%"}, "mean coordination number": {"bar": "missed, with an error in a change of 13% (15% among films), against a bar of 10% and 69% for predicting no change", "least_change_taken_as_resolved": "17%"}}, "failed": {"refractive index": "an error in a change of 76%, against a bar of 3.5% and 18% for predicting no change"}}, "atoms_in_the_cell": {"B": 20, "H": 28, "Si": 72}, "density_g_per_cm3": 2.152, "youngs_modulus_gpa": 104.625, "mean_coordination": 4.315, "mean_bond_length_angstrom": 2.219, "formation_energy_ev_per_atom": 0.251, "pressure_gpa": 1.425, "bulk_modulus_gpa": 72.705, "shear_modulus_gpa": 41.512, "hse06_gap_between_levels_at_gamma_ev": 0.171, "failures": ["It gave no response to a field. Its gap in r²SCAN is under 0.25 eV, which is too narrow for a finite field."], "structure_from_the_learned_potential": {"cubic_cell_side_angstrom": 12.048, "positions_angstrom": {"B": [[1.163, 6.833, 0.594], [0.318, 5.8, 10.375], [4.453, 10.537, 5.481], [9.434, 8.161, 8.707], [1.347, 7.332, 10.899], [11.892, 6.751, 11.701], [7.008, 7.718, 6.422], [10.34, 8.292, 7.022], [7.29, 8.253, 11.848], [6.665, 7.525, 3.258], [8.569, 1.01, 9.845], [0.485, 0.268, 9.416], [9.333, 9.222, 3.638], [2.02, 6.052, 9.834], [0.706, 5.197, 0.014], [1.383, 8.787, 6.069], [8.245, 6.873, 11.319], [0.069, 11.704, 7.853], [1.554, 4.632, 10.597], [6.067, 7.492, 4.976]], "H": [[9.062, 10.834, 7.067], [10.22, 9.247, 6.313], [7.852, 8.448, 0.942], [11.475, 10.788, 5.046], [3.807, 11.09, 4.627], [0.515, 7.417, 8.459], [7.618, 1.998, 0.356], [9.906, 0.548, 4.937], [9.616, 0.861, 9.273], [7.959, 12.033, 9.972], [11.72, 0.855, 10.069], [0.892, 11.239, 7.126], [1.981, 9.827, 6.128], [11.486, 9.157, 1.45], [10.239, 9.33, 4.407], [8.39, 3.759, 9.063], [8.973, 10.357, 10.374], [8.097, 8.738, 8.799], [1.323, 7.348, 1.641], [9.178, 8.486, 7.466], [1.677, 3.484, 10.315], [10.998, 11.805, 7.445], [7.401, 9.318, 11.3], [1.593, 0.22, 9.864], [10.039, 10.829, 0.058], [9.082, 10.297, 3.147], [8.198, 7.986, 6.131], [9.803, 3.901, 3.284]], "Si": [[7.836, 11.63, 6.828], [5.673, 5.816, 4.021], [2.817, 7.369, 6.451], [2.237, 4.449, 3.597], [3.976, 1.678, 9.969], [11.553, 0.058, 2.227], [11.851, 3.795, 1.078], [5.745, 0.118, 0.365], [0.844, 1.54, 5.314], [2.109, 10.173, 0.603], [4.832, 8.193, 9.494], [7.406, 11.264, 1.701], [2.437, 5.121, 5.832], [4.692, 5.833, 0.588], [9.893, 3.797, 11.868], [1.707, 9.319, 10.524], [0.454, 9.957, 2.225], [7.57, 8.856, 4.533], [10.67, 6.596, 6.001], [8.766, 6.399, 9.403], [3.482, 6.551, 8.565], [6.06, 4.08, 12.029], [7.266, 5.974, 7.53], [5.283, 7.914, 11.803], [7.402, 2.389, 4.57], [6.479, 8.993, 1.825], [4.075, 9.188, 1.386], [2.64, 5.871, 11.729], [0.259, 4.998, 6.668], [2.3, 2.089, 3.498], [3.577, 10.146, 9.362], [2.923, 1.495, 0.087], [8.897, 1.7, 11.675], [12.02, 4.697, 3.178], [9.59, 11.939, 0.942], [6.416, 10.822, 5.137], [3.793, 5.924, 2.719], [5.085, 11.698, 10.269], [3.301, 1.536, 7.735], [9.954, 3.023, 6.64], [0.963, 1.59, 7.738], [10.037, 9.346, 10.242], [9.767, 7.705, 2.372], [11.416, 6.849, 3.764], [4.098, 11.296, 7.293], [0.147, 8.614, 7.636], [4.387, 8.548, 5.202], [11.606, 3.425, 5.066], [6.594, 8.817, 8.088], [7.581, 2.495, 8.975], [3.181, 8.091, 3.265], [4.974, 2.27, 0.981], [5.174, 4.945, 8.166], [8.537, 4.319, 3.964], [6.219, 11.141, 8.345], [7.995, 1.853, 6.74], [10.628, 4.875, 9.837], [3.706, 11.701, 1.434], [8.914, 5.036, 6.159], [6.571, 0.441, 3.536], [1.004, 8.526, 4.09], [4.063, 3.573, 6.628], [5.594, 3.384, 9.853], [7.944, 6.062, 2.565], [8.079, 5.226, 0.376], [12.004, 10.265, 9.405], [5.389, 3.494, 4.696], [11.569, 3.441, 8.226], [10.086, 7.613, 11.98], [11.269, 0.107, 4.534], [0.99, 1.791, 1.497], [4.612, 1.765, 3.235]]}}, "structure_relaxed_by_dft": {"cubic_cell_side_angstrom": 12.048, "positions_angstrom": {"B": [[1.124, 6.808, 0.58], [0.301, 5.778, 10.345], [4.369, 10.521, 5.495], [10.032, 8.011, 8.581], [1.362, 7.377, 10.919], [11.853, 6.701, 11.661], [6.977, 7.786, 6.424], [10.335, 8.296, 6.948], [7.317, 8.281, 11.799], [6.786, 7.615, 3.25], [8.53, 0.955, 9.879], [0.461, 0.316, 9.422], [9.257, 9.215, 3.646], [2.019, 6.141, 9.84], [0.724, 5.142, 12.022], [1.331, 8.68, 6.118], [8.273, 6.884, 11.234], [0.05, 11.707, 7.868], [1.583, 4.66, 10.55], [6.133, 7.52, 4.905]], "H": [[8.984, 10.794, 7.117], [10.412, 9.33, 6.349], [7.958, 8.458, 0.848], [11.427, 10.78, 5.084], [3.727, 11.03, 4.599], [0.495, 7.371, 8.556], [7.621, 1.983, 0.398], [9.855, 0.553, 4.961], [9.569, 0.764, 9.291], [7.878, 12.0, 10.054], [11.684, 0.869, 10.1], [0.887, 11.256, 7.138], [1.862, 9.757, 6.279], [11.513, 9.187, 1.466], [10.229, 9.29, 4.352], [8.364, 3.747, 9.125], [8.899, 10.13, 10.154], [7.738, 8.753, 8.934], [1.217, 7.295, 1.655], [9.295, 8.618, 7.676], [1.783, 3.546, 10.173], [10.967, 11.765, 7.47], [7.426, 9.354, 11.257], [1.584, 0.288, 9.854], [10.067, 10.843, 11.984], [8.987, 10.303, 3.176], [8.205, 8.102, 6.201], [9.794, 3.859, 3.246]], "Si": [[7.787, 11.639, 6.876], [5.809, 5.736, 3.99], [2.861, 7.356, 6.443], [2.299, 4.477, 3.588], [3.93, 1.693, 9.951], [11.522, 0.055, 2.242], [11.862, 3.765, 1.063], [5.787, 0.134, 0.349], [0.804, 1.534, 5.308], [2.141, 10.211, 0.706], [4.749, 8.266, 9.472], [7.456, 11.271, 1.677], [2.451, 5.111, 5.837], [4.711, 5.854, 0.547], [9.883, 3.755, 11.879], [1.711, 9.381, 10.608], [0.448, 9.975, 2.296], [7.599, 8.954, 4.732], [10.658, 6.593, 5.902], [8.903, 6.447, 9.332], [3.478, 6.571, 8.562], [6.034, 4.055, 12.003], [7.297, 6.048, 7.5], [5.305, 7.951, 11.769], [7.426, 2.363, 4.598], [6.594, 8.999, 1.711], [4.153, 9.237, 1.468], [2.646, 5.887, 11.744], [0.256, 5.062, 6.653], [2.301, 2.114, 3.534], [3.503, 10.203, 9.394], [2.896, 1.44, 0.066], [8.893, 1.665, 11.699], [0.031, 4.717, 3.139], [9.621, 11.898, 0.901], [6.355, 10.859, 5.191], [3.892, 5.93, 2.706], [5.045, 11.716, 10.292], [3.271, 1.53, 7.719], [9.945, 3.099, 6.652], [0.938, 1.604, 7.72], [10.093, 9.262, 10.225], [9.679, 7.707, 2.348], [11.383, 6.844, 3.677], [4.003, 11.31, 7.292], [0.131, 8.577, 7.764], [4.4, 8.535, 5.161], [11.608, 3.454, 5.035], [6.509, 8.878, 8.106], [7.572, 2.468, 9.009], [3.148, 8.057, 3.257], [4.951, 2.236, 0.985], [5.198, 4.996, 8.164], [8.529, 4.294, 3.934], [6.105, 11.202, 8.333], [8.011, 1.858, 6.789], [10.597, 4.823, 9.844], [3.826, 11.687, 1.591], [8.906, 5.075, 6.12], [6.634, 0.403, 3.554], [0.981, 8.498, 4.108], [4.075, 3.567, 6.646], [5.567, 3.384, 9.818], [7.858, 5.98, 2.466], [8.053, 5.205, 0.262], [12.009, 10.293, 9.441], [5.401, 3.449, 4.717], [11.625, 3.49, 8.21], [10.084, 7.576, 11.972], [11.211, 0.092, 4.545], [0.991, 1.767, 1.526], [4.615, 1.633, 3.207]]}}, "run_times": ["melt and quenches on learned NEPs in LAMMPS, and an anneal on PET-MAD-S 1.6, 6 runs (120 atoms): 5,588 to 5,817 s each on 4 vCPUs (AMD EPYC).", "r²SCAN+rVV10 relaxation in VASP, 6 runs (120 atoms): 369 to 1,317 s each on 16 vCPUs (AMD EPYC).", "r²SCAN response to a field in VASP, with no result, 3 runs: 59 to 72 s each on 16 vCPUs (AMD EPYC).", "r²SCAN+rVV10 elastic constants in VASP, 6 runs (120 atoms): 654 to 1,282 s each on 16 vCPUs (AMD EPYC, Intel Xeon).", "HSE06 levels in VASP, 4 runs (120 atoms): 93 to 110 s each on 16 vCPUs (AMD EPYC).", "r²SCAN optical spectrum in VASP, 4 runs (120 atoms): 398 to 466 s each on 16 vCPUs (AMD EPYC).", "r²SCAN response to a field in VASP (120 atoms): 1,445 s on 16 vCPUs (AMD EPYC).", "r²SCAN+rVV10 force constants in VASP (120 atoms): 623 s on 16 vCPUs (AMD EPYC)."]}